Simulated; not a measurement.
{"formula": "YZrGa3", "space_group": "Cmcm", "property": "relaxed structure and formation energy", "method": {"name": "r²SCAN", "program": "dft", "known_error": "On alloys and other crystals with few anions or none in our tests, it missed measured formation enthalpies by 0.05 eV per atom and volumes by 1.5% on average. Its competing phases and elements may have used any of our builds. Put on one zero, their energies agreed within 0.13 meV per atom in nine of ten, but about one magnetic run in fifty ended in another state."}, "notes": ["A learned potential took the relaxation's first steps, and DFT finished it. No distortion of lower symmetry was looked for, except any that an order of spins or orbitals brings, so the crystal may be unstable against one.", "The hull is built from a list of measured and predicted phases of these elements, in the same method. Most of those were relaxed by a learned potential and then loosely by DFT, which in a few left the potential's cell as it was.", "In our tests the cohesive energies of 22 transition metals missed by 0.4 eV per atom on average, and a compound carries its elements' errors in proportion.", "The states at the Fermi level are averaged over about 0.1 eV.", "A label such as Ga1 counts that element's sites, in the structure's order.", "The formation energy is relative to hcp Y (ferromagnetic in r²SCAN, unlike the real metal; the moments lower that metal by about 40 meV per Y atom), ω-Zr (lower in r²SCAN than its usual form) and α-Ga.", "Our list of phases has no other structure of this formula, so none was compared."], "values": {"formation_energy_eV_per_atom": -0.726, "energy_above_hull_meV_per_atom": 28, "cohesive_energy_eV_per_atom": 4.39, "band_gap_eV": 0.0, "states_at_fermi_level_per_eV_per_atom": 0.39, "unenhanced_sommerfeld_coefficient_mJ_per_K2_per_mol_of_atoms": 0.92, "density_g_per_cm3": 6.43, "volume_Å3_per_atom": 20.12, "magnetic_order": "none", "dimensions_of_bonding": 3, "is_polar": false, "nearest_neighbours_Å": {"Ga–Ga": 2.37, "Zr–Ga": 2.78, "Y–Ga": 3.08}, "neighbours": {"Y": "12 Ga at 3.08 to 3.33 Å", "Zr": "7 Ga (1 at 2.78, 2 at 2.89 and 4 at 2.91 Å) and 4 Zr at 3.58 Å", "Ga1": "3 Ga (1 at 2.43 and 2 at 2.49 Å), 2 Zr at 2.89 Å and 4 Y at 3.08 Å", "Ga2": "3 Ga (2 at 2.37 and 1 at 2.43 Å) and 6 Y (4 at 3.10 and 2 at 3.21 Å)", "Ga3": "2 Ga at 2.49 Å (108° apart), 5 Zr (1 at 2.78 and 4 at 2.91 Å) and 2 Y at 3.33 Å"}, "shortest_distances_of_other_pairs_Å": {"Y–Zr": 3.83}, "lowest_mixture_of_other_formulas": [{"formula": "YGa2", "space_group": "P6/mmm", "share_of_atoms": 0.6, "formation_energy_eV_per_atom": -0.773, "structure_is_from": "the Materials Project"}, {"formula": "ZrGa", "space_group": "I4_1/amd", "share_of_atoms": 0.4, "formation_energy_eV_per_atom": -0.724, "structure_is_from": "the Materials Project"}], "energy_above_that_mixture_meV_per_atom": 28}, "structure": {"cell": {"a": 4.025, "b": 24.875, "c": 4.019}, "sites": [["Y", "4c", 0, 0.0753, 0.25], ["Zr", "4c", 0, 0.7938, 0.25], ["Ga", "4c", 0, 0.3769, 0.25], ["Ga", "4c", 0, 0.4747, 0.25], ["Ga", "4c", 0, 0.6819, 0.25]], "relaxed_in": "r²SCAN", "before_relaxation": {"source": "a calculated one from the Alexandria database", "space_group": "Cmcm", "cell": {"a": 4.016, "b": 25.098, "c": 4.053}, "sites": [["Y", "4c", 0, 0.0755, 0.25], ["Zr", "4c", 0, 0.7938, 0.25], ["Ga", "4c", 0, 0.3767, 0.25], ["Ga", "4c", 0, 0.4745, 0.25], ["Ga", "4c", 0, 0.6825, 0.25]]}}, "notes_on_the_results": {"notes": ["The relaxed crystal is itself among the listed phases, one from Alexandria.", "No lower state came from starting with parallel or opposed spins."]}, "run_times": {"relaxation_and_ground_state": ["The learned potential PET-MAD, first guess at the structure, which DFT may not use (10 atoms): 25 s on 4 vCPUs (AMD EPYC).", "r²SCAN single point, 14 runs: from 7 s (10 atoms, 144 k-points, light settings) to 3.1 min (20 atoms, 98 k-points, spin-polarised, light settings) on 4 vCPUs, summing to 8.2 min.", "r²SCAN relaxation (10 atoms, 200 k-points, 5 steps): 24 s on 4 vCPUs (Intel Xeon 6975P-C).", "r²SCAN single point with band energies (10 atoms, 240 k-points, bands at 207 k-points): 34 s on 4 vCPUs (Intel Xeon 6975P-C).", "Together these used 38 vCPU-minutes."]}}